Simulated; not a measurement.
{"film": "amorphous In₂O₃", "guest": "Ca", "method": "Plane-wave PAW DFT in our DFT code, at Γ, in fixed periodic cells with one added atom of the guest. Many starts were proposed by a learned potential, and r²SCAN found every structure here, with a cutoff of 330 eV, coarse grids and a held total spin. Energies are single points at those structures, with a free spin and the program's search for lower electronic states, in r²SCAN, r²SCAN+rVV10 and PBEsol at 570 eV, and in HSE06 and DD-PBE0 at 510 eV. (The cutoffs are smooth, and the program's warnings quote their upper ends, 10% higher.) Another method may prefer another site, spin or path than r²SCAN's. DD-PBE0 is PBE0 with 1/ε∞ of exact exchange, here 0.23. A full shell with a wide gap was tested for a magnetic state only in r²SCAN. There is no spin–orbit coupling, and no thermal or zero-point term. A cell's highest filled and lowest empty Kohn–Sham levels are given where they lie at the guest, shifted for its images, which can put them outside the gap.", "cells": "The film is modelled by 6 periodic cells, with no surface, which were chosen from 8 for a low energy and a wide gap. First the learned potential PET-MAD-S 1.6 quenched them from the melt at a median rate of about 60 K/ps, with springs to keep hot anions from pairing. r²SCAN, in an earlier build of our DFT code, then aged each by keeping whichever of over 100 local disturbances lowered it, and r²SCAN+rVV10 relaxed it to zero stress. This record uses 2 of them.", "check_against_measurements": "We found no measured energy of solution or charge level to check these against. Ten ions' bonds in silica, two silicate glasses and As₂Se₃ were a mean of 3.7% from those in X-ray absorption, and mostly too long, which missed our mark of 3%. The measured ions have compensating charges nearby, which these lack, and six are in a glass of another composition.", "known_errors": "Cells scatter by a median 0.14 eV, and in 10 trials another seed's first search moved the stablest energy by a mean of 0.15 eV (each about 6% of a typical one), and at worst by 0.65 eV. In cells four times as large, 9 energies at charge +1 moved by a mean of 0.02 eV (about 1%), 16 at +2 by 0.10 eV (2%), and 10 at higher charges by 0.25 eV (5%), and at worst by 0.53 eV. About a tenth of charged sites have a potential that is centred away from the guest, and can be further off. VASP's r²SCAN, at the same structures, differed from 21 energies of solution by a mean of 0.04 eV (1.5%). A search twice as hard found a site over 0.1 eV lower for 16 of 81 charges, and ended that much higher for 3. Real films have rarer and deeper sites, and other defects, than a few small cells do, and their density may differ.", "film_alone": {"atoms_in_a_cell": {"In": 42, "O": 63}, "density_g_per_cm3": 7.13, "r²SCAN_permittivity_at_Γ_as_a_median_of_three_cells": {"static": 15.25, "optical": 4.4}, "gap_at_Γ_eV": {"r²SCAN": 1.14, "r²SCAN+rVV10": 1.1, "PBEsol": 0.56, "HSE06": 2.1, "DD-PBE0": 2.64}}, "definitions": "An energy of solution is that of moving one atom from its own crystal (fcc Ca, relaxed in each semilocal method on a dense mesh), or from the vacuum, to the lowest site found in a cell. Any electrons go to or from the middle of that method's gap. A real contact sets another Fermi level, and each eV higher adds the charge × 1 eV, so a negative energy needn't mean that the metal dissolves. A charge is the whole cell's, and needn't be the guest's oxidation state. Its images are corrected by Kumagai and Oba's scheme. Charges from 0 to +2 were tried. A learned potential relaxed over 100 starts in a cell, in its voids and its bonds, and at each charge r²SCAN relaxed the lowest few and some others. In cell 1 r²SCAN also started from low sites found there for Cu, Mg and Zn. In cell 2 r²SCAN also started from low sites found there for Pd, Ag and Mg. The guest replaces no atom, so a slow reaction with the film could end lower. A charge has values only if r²SCAN leaves no loose electron, hole or spin in the film in at least half of the cells, though the film's own bonds may take up or give a pair of electrons. A level under 0 or over the gap lies in a band. Two of the film's atoms count as bonded up to 0.33 Å over their covalent radii's sum, unless both are Si, Ge, B or P and they share two or more N, O or C neighbours. A bond is listed as broken or made only if their distance also changes by over 0.5 Å, and a metal's contacts with metals, Si or Ge aren't listed.", "stablest_charge_at_mid-gap": {"r²SCAN": "+2", "r²SCAN+rVV10": "+2", "PBEsol": "+2", "HSE06": "+2", "DD-PBE0": "+2"}, "its_mean_energy_of_solution_eV": {"from_its_crystal": {"r²SCAN": -5.66, "r²SCAN+rVV10": -5.93, "PBEsol": -5.8}, "from_the_free_atom": {"r²SCAN": -7.77, "r²SCAN+rVV10": -8.17, "PBEsol": -7.9, "HSE06": -7.75, "DD-PBE0": -7.76}}, "methods_agree_on": {"the_sign_from_its_crystal": true, "the_sign_from_the_free_atom": true}, "by_charge": {"+2": {"mean_from_its_crystal_eV": {"r²SCAN": -5.66, "r²SCAN+rVV10": -5.93, "PBEsol": -5.8}, "mean_from_the_free_atom_eV": {"r²SCAN": -7.77, "r²SCAN+rVV10": -8.17, "PBEsol": -7.9, "HSE06": -7.75, "DD-PBE0": -7.76}, "r²SCAN_lowest_sites": {"cell 1": {"from_its_crystal_eV": -4.93, "charge_correction_in_that_eV": 0.49, "film's_bonds_changed": {"broken": {"In–O": 4}}, "neighbours_Å": "O 2.22, O 2.23, O 2.44, O 2.45, O 2.52, O 2.54, O 2.88, In 2.93, In 2.98", "guest's_Bader_charge_e": 1.55, "cell's_moment_μB": 0, "atoms_within_3.6_Å_of_the_guest_xyz": "O 1.42 1.08 1.31; O 1.33 -1.79 -0.14; O -2.32 -0.74 0.02; O 0.31 1.90 -1.51; O -0.32 -1.34 2.11; O -1.51 1.87 0.83; O 0.58 -0.61 -2.76; In -1.19 0.47 2.64; In -0.26 -2.88 0.60; In -1.04 0.68 -2.71; In 2.11 2.14 -0.36; In 2.40 -1.36 -1.97; O 3.26 0.41 -1.08"}, "cell 2": {"from_its_crystal_eV": -6.4, "charge_correction_in_that_eV": 0.39, "film's_bonds_changed": {"broken": {"In–O": 10}, "made": {"In–O": 11}}, "neighbours_Å": "O 2.24, O 2.29, O 2.34, O 2.47, O 2.49, O 2.78, O 3.01", "guest's_Bader_charge_e": 1.6, "cell's_moment_μB": 0, "atoms_within_3.6_Å_of_the_guest_xyz": "O -0.79 1.16 1.75; O 1.49 -0.57 -1.64; O 1.93 0.87 1.00; O -0.44 -1.63 1.80; O -1.19 -1.96 -0.97; O -0.50 2.09 -1.76; O -2.96 0.11 0.52; In 0.46 -2.18 -2.30; In -2.04 -0.44 2.50; In 0.93 0.97 -3.05; In 0.96 1.57 2.80; In -2.46 2.17 1.06; In -3.09 -1.24 -1.15; O 2.50 1.87 -1.68; In -0.84 -3.39 0.59"}}}}, "charges_with_no_value": {"0": "In r²SCAN an electron lies in the film, away from the guest, in most or all of the cells.", "+1": "In r²SCAN an electron lies in the film, away from the guest, in most or all of the cells."}, "run_times": ["the guest's starting places, by geometry alone, 2 runs: 8 to 9 s each on 4 vCPUs (Intel Xeon).", "relaxations with a learned potential, and not DFT, 12 runs (106 atoms): 6 to 20 s each on one shared H100.", "relaxations at each charge, in r²SCAN at the searches' cutoff, in our DFT code, 2 runs (106 atoms): 476 to 538 s each on 8 vCPUs (AMD EPYC).", "relaxations at each charge, in r²SCAN at the searches' cutoff, in our DFT code, 3 runs (106 atoms): 1 to 256 s each on 4 vCPUs (AMD EPYC 9755).", "single points in r²SCAN, then r²SCAN+rVV10, then PBEsol, with the search for lower states, in our DFT code, 4 runs (105 to 106 atoms): 98 to 384 s each on 8 vCPUs (AMD EPYC, AMD EPYC 9755, Intel Xeon).", "single points in HSE06, then DD-PBE0, with the search for lower states, in our DFT code, 2 runs (105 atoms): 24 to 28 s each on one H200.", "relaxations of the film with the guest taken out, in r²SCAN at the searches' cutoff, in our DFT code, 2 runs (105 atoms): 67 to 222 s each on 4 vCPUs (AMD EPYC 9755, Intel Xeon).", "single points in HSE06, then DD-PBE0, with the search for lower states, in our DFT code, 2 runs (106 atoms): 28 s each on one H100.", "single points in r²SCAN, with the search for lower states, in our DFT code (105 atoms): 49 s on 8 vCPUs (AMD EPYC 9755).", "the free atom in r²SCAN, in our DFT code (1 atoms): 54 s on 8 vCPUs (AMD EPYC).", "the free atom in r²SCAN+rVV10, in our DFT code (1 atoms): 56 s on 8 vCPUs (AMD EPYC).", "the free atom in PBEsol, in our DFT code (1 atoms): 7 s on 8 vCPUs (AMD EPYC).", "the free atom in HSE06, in our DFT code (1 atoms): 33 s on 8 vCPUs (AMD EPYC).", "the free atom in DD-PBE0, in our DFT code (1 atoms): 67 s on 8 vCPUs (Intel Xeon).", "the guest's own crystal, relaxed in r²SCAN, in our DFT code (1 atoms): 35 s on 8 vCPUs (AMD EPYC).", "the guest's own crystal, relaxed in r²SCAN+rVV10, in our DFT code (1 atoms): 47 s on 8 vCPUs (AMD EPYC).", "the guest's own crystal, relaxed in PBEsol, in our DFT code (1 atoms): 14 s on 8 vCPUs (AMD EPYC)."]}